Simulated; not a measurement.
{"formula": "CdTe", "space_group": "P4_2/mnm", "property": "refractive index and optical absorption", "method": {"name": "r²SCAN with spin–orbit coupling, by independent particles, with the shift that would give HSE06's gap without the coupling, and without excitons, local fields or phonons", "program": "dft", "known_error": "In our tests it missed 15 measured gaps of compounds of Tl, Pb or Bi by 0.4 eV on average, mostly too low, and eight refractive indices were 4% too high."}, "notes": ["Each transition is smeared by 0.1 eV, which limits how well an onset is placed.", "The onsets share the error of HSE06's gap. In our tests on 150 semiconductors to which it gave 1 to 4 eV, HSE06 missed the measured gap by 0.3 eV on average, and was up to about 1 eV too narrow in ionic ones.", "The remaining notes are on the crystal's structure and ground state.", "The gap in r²SCAN+rVV10 is typically 20 to 30% too narrow, by our tests.", "With spin–orbit coupling a gap in r²SCAN+rVV10 is usually too narrow, so it needn't be nearer the real one than the gap without."], "caution": "Some of these results are doubtful; see the notes after them.", "structure": {"cell": {"a": 7.908, "c": 4.658}, "sites": [["Cd", "4f", 0.1742, 0.1742, 0], ["Te", "4g", 0.1871, 0.8129, 0]], "relaxed_in": "r²SCAN+rVV10", "starting_structure": "a calculated one from the Alexandria database"}, "values": {"refractive_index_at_long_wavelengths": 2.61, "electronic_permittivity": 6.81, "refractive_index_at_589_nm": 2.9, "refractive_index_at_589_nm_by_polarisation": {"across c": 2.89, "along c": 2.92}, "birefringence_at_long_wavelengths": 0.029, "birefringence_at_589_nm": 0.034, "abbe_number": null, "onset_of_direct_absorption_at_1_per_μm_eV": 1.53, "onset_above_band_gap_eV": 0.1, "onset_of_direct_absorption_at_10_per_μm_eV": 2.86, "direct_absorption_at_589_nm_per_μm": 4.2, "efficiency_of_an_ideal_solar_cell_0.5_μm_thick_by_direct_absorption_percent": 29.4}, "measured": ["Measured on CdTe (F-43m): electronic permittivity 7.194.", "Measured on CdTe (F-43m): electronic permittivity 7.3.", "Measured on CdTe (phase not stated): electronic permittivity 7.21 (refractive index extrapolated to long wavelength, prism minimum deviation).", "Measured on CdTe (F-43m): refractive index 2.6724 (at 10000 nm, 300 K).", "Measured on CdTe (F-43m): refractive index 2.74 (at 1550 nm).", "Measured on CdTe (F-43m): refractive index 2.8 (single crystal).", "Measured on CdTe (F-43m): refractive index 2.67 (at 2000 nm).", "Measured on CdTe (zincblende, F-43m): refractive index 2.6 (infrared).", "Measured on CdTe (F-43m): refractive index 2.75 (at 1400 nm).", "Measured on CdTe (F-43m): refractive index 2.6 (approximate)."], "ground_state": {"method": "r²SCAN+rVV10", "program": "dft", "energy_above_hull_meV_per_atom": 55, "magnetic_order": "none"}, "notes_on_the_results": {"notes": ["Every transition is moved up by 0.34 eV, which without the coupling would make the least direct gap 1.69 eV, as in HSE06. The coupling narrows r²SCAN's least direct gap by 0.26 eV, to 1.09 eV, which the shift makes 1.43 eV. It narrows r²SCAN's band gap by 0.26 eV, and the same change turns the 1.69 eV in HSE06 into 1.43 eV.", "The polarisations' onsets lie close together: their spread, from where one reaches 1 per μm to where all do, is 0.02 eV.", "Up to 8 eV, the mean ε₂, smoothed by 0.1 eV, has peaks of 10 at 4.0 eV and 9.2 at 5.8 eV.", "Light of 589 nm lies above the direct gap, so the index there is the real part of a complex one, which we haven't tested and which can change fast with the wavelength. The mean index rises by 0.1688 from 656 to 486 nm, for an Abbe number of 11.2, which doesn't count, since the crystal absorbs at or near those wavelengths.", "Sunlight (AM1.5G) offers 31.7 mA/cm² above the band gap of 1.43 eV, of which a film 500 nm thick on a mirror, with no reflection at its front, absorbs 28.3. With only the radiative loss of a perfect absorber with that gap, a film's efficiency would be 29.4%.", "Without the coupling, by the same functional and shift, absorption would reach 1 per μm at 1.74 eV, which is 0.05 eV above its band gap of 1.69 eV; at 589 nm the absorption would be 4.5 per μm and the index 2.91; a film's efficiency would be 27.1%.", "The remaining notes are on the crystal's structure and ground state.", "The crystal lies 55 meV per atom above another structure of this formula, a measured one (COD 9008840) in space group F-43m."]}, "run_times": {"this_property": ["r²SCAN single point, 2 runs (8 atoms): 7 s (45 k-points) and 9 s (128 k-points) on 4 vCPUs (AMD EPYC).", "r²SCAN single point with band energies, 2 runs (8 atoms, 45 k-points): 7 s (bands at 3 k-points) and 12 s (bands at 44 k-points) on 4 vCPUs (AMD EPYC).", "HSE06 single point with band energies (8 atoms, 54 k-points, bands at 1 k-point): 16 s on 16 vCPUs (AMD EPYC).", "r²SCAN+SOC single point with band energies (8 atoms, 45 k-points, with a search for the band edges over many further k-points): 8 s on 16 vCPUs (Intel Xeon).", "r²SCAN+SOC single point with independent-particle optics (8 atoms, 64 k-points, 4,096-point k-mesh for the optics, 244 bands): 6.2 min on 16 vCPUs (AMD EPYC).", "r²SCAN single point with independent-particle optics (8 atoms, 64 k-points, 4,096-point k-mesh for the optics, 122 bands): 57 s on 16 vCPUs (AMD EPYC).", "r²SCAN single point with independent-particle optics (8 atoms, 54 k-points, 122 bands, k·p interpolation between the k-points): 48 s on 4 vCPUs (AMD EPYC).", "Together these used 2.1 vCPU-hours."]}}